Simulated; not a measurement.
{"formula": "MgAlBO4", "space_group": "Pnma", "property": "large polarons", "method": {"name": "r²SCAN, by Fröhlich's model and Feynman's solution of it, from the band masses, the Born charges and the vibrations at Γ", "program": "dft", "known_error": "In our tests on six simple semiconductors and halides, the electrons' coupling lay within 20% of the value that follows from measurements in five (listed by Devreese, arXiv:cond-mat/0004497) and was half of it in CuCl (whose measured phonon we took from memory), and holes, edges of d or f bands and compounds of Pb, Bi or Po weren't tested."}, "notes": ["Masses are in electron masses, at the polar phonons' energy from each band edge, and α is the Fröhlich coupling. The model leaves out short-range forces, which can trap a carrier whatever its α.", "Here k is in the reciprocal vectors of the cell that is given.", "The remaining notes are on the crystal's structure and ground state.", "The gap in r²SCAN is typically 20 to 30% too narrow, by our tests."], "caution": "Some of these results are doubtful; see the notes after them.", "structure": {"cell": {"a": 9.867, "b": 5.673, "c": 4.325}, "sites": [["Mg", "4c", 0.2243, 0.25, 0.4859], ["Al", "4a", 0, 0, 0], ["B", "4c", 0.4127, 0.25, 0.9086], ["O", "4c", 0.056, 0.25, 0.7561], ["O", "4c", 0.4193, 0.25, 0.2405], ["O", "8d", 0.1489, 0.5386, 0.2649]], "relaxed_in": "r²SCAN", "starting_structure": "a measured one from the Crystallography Open Database"}, "values": {"electron_frohlich_coupling": 1.88, "electron_polaron_binding_meV": 190, "electron_polaron_mass_m_e": 0.67, "hole_frohlich_coupling": 5.78, "hole_polaron_binding_meV": null, "hole_polaron_mass_m_e": null, "mean_longitudinal_polar_phonon_meV": 98}, "ground_state": {"method": "r²SCAN", "program": "dft", "energy_above_hull_meV_per_atom": 0, "magnetic_order": "none"}, "notes_on_the_results": {"notes": ["ε∞ is 2.82 and ε₀ is 7.90, and 1/ε∞ − 1/ε₀, as a mean over directions, is 0.228. The longitudinal polar modes that screen most lie between 60 and 147 meV.", "Electrons, at Γ: the conductivity mass is 0.47, and α uses ⟨√m⟩² = 0.47. Summed over the polar modes, α is 1.88, and with a mean phonon of 98 meV the length √(ħ/2mω) is 9.1 Å. The polaron is bound by 190 meV, and its mass is 0.67.", "Holes, at a point near k = (0, 0, 0.43): the conductivity mass is 3.9, and α uses ⟨√m⟩² = 4.4. Summed over the polar modes, α is 5.78, and with a mean phonon of 97 meV the length √(ħ/2mω) is 3.0 Å. The polaron is bound by 626 meV, and its mass is 41. With the band's anisotropy, the coupling is taken to add to the polaron's mass as α = 6.61 would in a round band. By direction and band, the masses run from about 2.7 to 13 or more, so one mass stands for them only roughly. The polaron's binding and mass count as no value, since so strongly coupled a carrier may well trap itself and hop, which a large polaron's model doesn't describe. Another valley at a point near k = (0, 0.25, 0), 0.08 eV further from the gap, is left out."]}, "run_times": {"this_property": ["r²SCAN DFPT Γ-point phonons, permittivity and Born charges with their ground state (28 atoms, 40 k-points): 12 min on 4 vCPUs (Intel Xeon 6975P-C).", "r²SCAN single point with band energies, 2 runs (28 atoms, 40 k-points): 8 s (bands at 56 k-points) and 9 s (bands at 105 k-points) on 16 vCPUs (AMD EPYC).", "r²SCAN single point with band energies, 3 runs (28 atoms, 40 k-points): from 10 s (bands at 7 k-points) to 12 s (bands at 17 k-points) on 4 vCPUs (AMD EPYC), summing to 34 s.", "Together these used 57 vCPU-minutes."]}}